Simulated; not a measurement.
{"formula": "HfCoAs2", "space_group": "P4/nmm", "property": "orbital make-up of the electronic states", "method": {"name": "r²SCAN, with Löwdin's projections of the states", "program": "our DFT code", "known_error": "In our tests on 61 crystals, our DFT code and VASP agreed within 0.05 eV on a centre and 1 point on a share nine times in ten, but another choice of orbitals often changes a share by 10 to 60% of itself, and typically moves a centre by 0.1 eV, or by 0.3 for an early metal's d and 0.7 for a metal's p."}, "notes": ["Our DFT code projects the states on free atoms' orbitals, made orthogonal by Löwdin's method, and our own script averages over energy, so counts and shares are approximate.", "A shell's centre is the mean energy of the middle 80% of its filled states, over all its element's atoms, and its marks are the means around their 10% and 90% points. Its count includes its share of the bonds, so a formally empty shell has one too.", "Energies are from the Fermi level, and states are counted down to −12 eV, or −17 for Hf 5d, As 4s and As 4p. A shell may have gaps between its marks, so its centre is a mean and needn't be a level. Weight in a distant band can pull a mark far out, and the centre too.", "Densities of states are of both spins, and are converged to about 5%, except beside narrow peaks and in dips. Those at the Fermi level are averaged over about 0.1 eV, so beside a steep edge they take in its tail.", "The rest of the states lies in shells that aren't named, such as most elements' outer s, or in no orbital, as between the atoms. Most metals' empty p shells aren't projected on, so their neighbours' counts and shares take in part of that weight.", "These states are calculated without spin–orbit coupling, which would split Hf 5d.", "The remaining notes are on the crystal's structure and ground state.", "r²SCAN puts the magnetic metals Cr, Fe and Co too low in energy beside many of their compounds, so one that has been made can seem unstable, most of all where that element is among its competing phases.", "r²SCAN can give a metal moments that are too large, or that the real one lacks, and can choose the wrong order."], "caution": "The crystal's structure or ground state is in some doubt; see the notes after the results.", "values": {"filled_shells": {"Hf 5d": {"electrons_per_atom": 3.1, "centre_eV": -3.54, "lower_mark_eV": null, "upper_mark_eV": -0.7}, "Co 3d": {"electrons_per_atom": 7.9, "centre_eV": -2.08, "lower_mark_eV": -4.4, "upper_mark_eV": -0.7}, "As 4s": {"electrons_per_atom": 1.6, "centre_eV": -12.02, "lower_mark_eV": -14.0, "upper_mark_eV": -6.0}, "As 4p": {"electrons_per_atom": 3.6, "centre_eV": -4.62, "lower_mark_eV": -7.7, "upper_mark_eV": -1.6}}, "states_at_the_fermi_level_per_eV_per_atom": 0.31, "mean_states_per_eV_per_atom_in_ranges_from_the_fermi_level": {"−1.5 to 0 eV": 0.8, "−0.3 to 0 eV": 0.3, "0 to 0.3 eV": 0.32, "0 to 1.5 eV": 0.43}, "shares_at_the_fermi_level_percent": {"Co 3d": 32, "As 4p": 31, "Hf 5d": 25, "As 4s": 5, "the rest": 6}, "states_at_the_fermi_level_per_eV_per_atom_of_its_element": {"Hf 5d": 0.31, "Co 3d": 0.4, "As 4s": 0.029, "As 4p": 0.19}}, "structure": {"origin_choice": 2, "cell": {"a": 3.841, "c": 8.647}, "sites": [["Hf", "2c", 0.25, 0.25, 0.2552], ["Co", "2a", 0.75, 0.25, 0], ["As", "2b", 0.75, 0.25, 0.5], ["As", "2c", 0.25, 0.25, 0.8452]], "relaxed_in": "r²SCAN", "starting_structure": "a calculated one from the Alexandria database"}, "ground_state": {"method": "r²SCAN", "program": "our DFT code", "energy_above_hull_meV_per_atom": 89, "magnetic_order": "ferromagnetic", "kind_of_order_is_decided_in_this_method": false}, "notes_on_the_results": {"notes": ["Part of Hf 5d lies far down, among the s bands, which pull its lower mark down to −9.8 eV, so that isn't given as a value.", "Within 1.5 eV of the Fermi level the density of states, per eV and atom and averaged over about 0.1 eV, is highest (1.19) at −1.20 eV. It stays above half of that from −2.48 to −0.43 eV, which reaches beyond those 1.5 eV. Within 1.5 eV of the Fermi level it is lowest (0.28) at −0.10 eV.", "The remaining notes are on the crystal's structure and ground state.", "The magnetic order is undecided, since the lowest states are too close to rank with confidence."]}, "run_times": {"this_property": ["Our DFT code, r²SCAN single point with density of states (8 atoms, 324 k-points, 2,312-point k-mesh for the density of states, spin-polarised): 45 s on 16 vCPUs (Intel Xeon)."]}}